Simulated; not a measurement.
{"formula": "SrMgF4", "space_group": "Cmc2_1", "property": "point defect", "of": {"defect": "S on F's site", "site": ["F", "4a", 0, 0.0844, 0.5743]}, "method": {"name": "HSE06 supercell at one k-point, with the atoms held where r²SCAN left them after a search in PBEsol, and corrected for its size", "program": "VASP 6.6.1, with our DFT code for the band gap and the permittivities, and pydefect 0.10.1 for the correction", "known_error": "Only two deep acceptors' levels were checked, which were 0.06 and 0.13 eV deeper than measured."}, "notes": ["The remaining notes are on the crystal's structure and ground state.", "The gap of a halide in r²SCAN is typically 25 to 35% too narrow, by our tests."], "caution": "Some of these results are doubtful; see the notes after them.", "structure": {"cell": {"a": 3.942, "b": 14.403, "c": 5.61}, "sites": [["Sr", "4a", 0, 0.1578, 0], ["Mg", "4a", 0, 0.4156, 0.0532], ["F", "4a", 0, 0.0844, 0.5743], ["F", "4a", 0, 0.2984, 0.2457], ["F", "4a", 0, 0.3384, 0.7684], ["F", "4a", 0, 0.4659, 0.3888]], "relaxed_in": "r²SCAN", "starting_structure": "a measured one from the Crystallography Open Database"}, "values": {"host_band_gap_eV": 9.12, "stable_charges": [3, 1, 0, -1], "further_charges_may_be_stable": true, "transition_levels": [{"charges": "+3/+1", "above_valence_band_eV": 2.6, "below_conduction_band_eV": 6.52}, {"charges": "+1/0", "above_valence_band_eV": 3.79, "below_conduction_band_eV": 5.33}, {"charges": "0/-1", "above_valence_band_eV": 4.44, "below_conduction_band_eV": 4.68}]}, "ground_state": {"method": "r²SCAN", "program": "our DFT code", "energy_above_hull_meV_per_atom": 18, "magnetic_order": "none"}, "notes_on_the_results": {"notes": ["Charges from +3 to −1 were calculated, in a supercell of 72 atoms whose images lie 10.9 Å apart. There, at one mean-value k-point, away from Γ, VASP relaxed 17 defect structures with PBEsol, and then, with r²SCAN, the best at each charge that the defect held. A relaxation stops, often at its first step in the second functional, once it is predicted to gain under 4 meV more in the first or 8 meV in the second, and that gain is counted. One that runs out of steps may have up to 50 meV left. The size correction (after Kumagai and Oba) uses a static permittivity of 6.8 to 16.4 by axis. Of three sites it is on the one that is lowest at a charge of −1, by 0.62 and 0.91 eV in PBEsol. Its other charges were started only there, and on another site its levels may differ. Of the four sites that F has, only three were calculated.", "VASP then ran HSE06 on five of the defect's structures and on the perfect cell, with the atoms held. Those are the states that were stable in r²SCAN or might become so, and the hybrid hasn't tested any other charge. The valence-band top is the perfect cell's highest level, moved by r²SCAN's step from its k-point to the true top, and the gap of 9.1 eV is HSE06's by our DFT code.", "As the Fermi level rises through the gap, the defect's charge goes from +3 to +1, then 0, then −1. (+3/+1) lies 2.60 eV above the valence-band top and 6.52 eV below the conduction-band bottom. It takes more than one electron at once (negative U), and there the charge +2 lies 0.14 eV higher. (+1/0) lies 3.79 eV above the valence-band top and 5.33 eV below the conduction-band bottom. (0/−1) lies 4.44 eV above the valence-band top and 4.68 eV below the conduction-band bottom.", "Counting from the valence-band top, the study from r²SCAN's energies, in the same gap, has (+3/+1) at 2.55 eV; (+1/0) at 3.62 eV; (0/−1) at 4.49 eV.", "At a charge of −1, it has 2 Mg at 2.30 Å and 3 Sr at 2.92 to 3.08 Å, where F had 2 Mg at 1.97 Å and 1 Sr at 2.61 Å, and lies 0.7 Å off the site. At a charge of 0, with one unpaired electron and 85% of the atoms' spin on one S, it has 2 Mg at 2.38 Å, 1 F at 2.79 Å and 2 Sr at 2.93 to 3.13 Å, where F had 2 Mg at 1.97 Å, 1 Sr at 2.61 Å and 1 F at 2.74 Å, and lies 0.8 Å off the site, and 2 F atoms have moved 0.6 to 0.7 Å away from the defect's site. At a charge of +1, it has 2 F at 1.84 to 2.24 Å, where F had 2 Mg at 1.97 Å and 1 Sr at 2.61 Å (of which 1 Sr is now 3.16 Å away and 2 Mg are now 2.47 to 2.58 Å away), and lies 1.1 Å off the site, and one F atom has moved 0.7 Å away from the defect's site. At a charge of +3, it has 4 F at 1.78 to 2.06 Å, where F had 2 Mg at 1.97 Å and 1 Sr at 2.61 Å (of which 1 Sr is now 4.23 Å away and 2 Mg are now 2.61 Å away), and lies 1.4 Å off the site, and 2 F atoms have moved 0.7 Å towards the defect's site.", "At a charge of +3, HSE06 leaves a force of 0.7 eV/Å, net of any in the perfect cell, on an atom, so that state might gain up to some tenths of an eV by relaxing.", "At a charge of +3 at least one starting structure didn't settle, or rearranged the whole cell, and is left out.", "No charge more positive than +3 was calculated, though it may reach one, so a level may be missing. Only the nearest neighbours are listed, so longer bonds may be left out.", "HSE06 often makes so wide a gap too narrow, by a few tenths of an eV or, in the widest, by over 2 eV, so levels may lie further from one edge or both than is given, and one just inside the true gap may be missed.", "Another form of this crystal is 2 meV per atom lower, so this one may be unstable to a distortion that this supercell can't hold."]}, "run_times": {"this_property": ["Our DFT code, r²SCAN single point (12 atoms, 60 k-points): 10 s on 4 vCPUs (AMD EPYC).", "Our DFT code, HSE06 single point with band energies (12 atoms, 36 k-points, bands at 3 k-points): 34 s on 16 vCPUs (AMD EPYC).", "Our DFT code, r²SCAN single point with band energies (12 atoms, 144 k-points, bands at 4 k-points): 12 s on 4 vCPUs (AMD EPYC).", "Our DFT code, r²SCAN DFPT Γ-point phonons, permittivity and Born charges with their ground state (12 atoms, 60 k-points, further k-points of its own for the field's response): 22 s on 16 vCPUs (AMD EPYC).", "pydefect, finite-size charge corrections, 22 runs: 2 to 3 s each on 4 vCPUs, summing to 46 s.", "Its runs, timed or not, include those on the perfect crystal, and the semilocal search for the defect's structures."]}}